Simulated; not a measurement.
{"formula": "Ba2MnO3", "space_group": "C2/c", "property": "band gap", "method": {"name": "HSE06, without phonons or spin–orbit coupling", "program": "dft", "known_error": "In our tests on 44 magnetic insulators of 3d metals, HSE06 missed the measured gap, mostly an edge of absorption, by 0.7 eV on average, and was usually too wide."}, "notes": ["HSE06's band edges were sought on its k-mesh, at points where the ground state's bands lie at or near their edges, and where its own levels pointed to a narrower gap. So a place that symmetry doesn't fix is usually taken from those bands, and is only rough.", "Excitations within a partly filled d shell can absorb light far below this gap.", "Coordinates of k are in the reciprocal axes of the conventional cell.", "The remaining notes are on the crystal's structure and ground state.", "A measured crystal that otherwise matches it is reported with a distortion to a lower symmetry, which the calculated one lacks.", "r²SCAN+U can choose the wrong magnetic order, or give one to a crystal that really has none."], "values": {"band_gap_eV": 3.49, "gap_type": "indirect, but nearly direct", "valence_top_at": "near k = (0.43, 0.05, −0.12)", "conduction_bottom_at": "Γ", "least_direct_gap_eV": 3.51, "least_direct_gap_at": "Γ", "sizes_of_the_largest_moments_within_atomic_spheres_μB": {"Mn": 3.87}}, "structure": {"cell": {"a": 5.825, "b": 11.6, "c": 12.696, "beta": 93.76}, "sites": [["Ba", "8f", 0.2292, 0.2056, 0.3498], ["Ba", "8f", 0.2353, 0.1052, 0.9262], ["Mn", "8f", 0.2156, 0.4967, 0.8323], ["O", "4e", 0, 0.005, 0.25], ["O", "4e", 0, 0.3929, 0.25], ["O", "8f", 0.1842, 0.3268, 0.8683], ["O", "8f", 0.2276, 0.0979, 0.5357]], "relaxed_in": "r²SCAN+U (U = 1.7 eV on Mn)", "starting_structure": "a measured one from the Crystallography Open Database"}, "ground_state": {"method": "r²SCAN+U", "program": "dft", "energy_above_hull_meV_per_atom": 0, "band_gap_eV": 2.74, "magnetic_order": "antiferromagnetic"}, "notes_on_the_results": {"notes": ["The remaining notes are on the crystal's structure and ground state.", "The crystal's relaxation began in space group Cc with 24 atoms in the primitive cell, and ended within 0.03 Å of the higher symmetry of space group C2/c."]}, "run_times": {"this_property": ["HSE06 single point with band energies (24 atoms, 24 k-points, bands at 1 k-point, spin-polarised): 1.7 min on 16 vCPUs (AMD EPYC)."]}}